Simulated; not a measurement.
{"formula": "Sc3VO6", "space_group": "R-3", "property": "effective masses", "method": {"name": "r²SCAN+U without spin–orbit coupling or phonons, as the bare bands' conductivity masses, averaged over each edge's carriers at 300 K", "program": "The DFT code and BoltzTraP2 26.3.1"}, "notes": ["A carrier's mass is the harmonic mean over directions.", "The distance to the next band is the least at one k-point, among the states within 0.1 eV of the edge.", "A density-of-states mass is that of one band with both spins which would hold as many carriers.", "The moments are held in their order, which a real crystal may have lost at 300 K. Another order, even of nearly the same energy, can halve or double a heavy mass.", "These masses can depend strongly on the U, and with the same U two codes differed by a quarter in one of our tests. Real carriers in such a crystal may hop as small polarons, which are left out.", "Coordinates of k are in the reciprocal axes of the conventional cell.", "The remaining notes are on the crystal's structure and ground state.", "In our tests on oxides, the gap in r²SCAN with a U missed measured ones by 0.5 eV on average, and was about as often too wide as too narrow.", "r²SCAN+U can choose the wrong magnetic order, or give one to a crystal that really has none."], "caution": "Some of these results are doubtful; see the notes after them.", "structure": {"cell": {"a": 8.817, "c": 10.244}, "sites": [["Sc", "18f", 0.0427, 0.2678, 0.2046], ["V", "3a", 0, 0, 0], ["V", "3b", 0, 0, 0.5], ["O", "18f", 0.0243, 0.2101, 0.4002], ["O", "18f", 0.027, 0.1873, 0.8768]], "relaxed_in": "r²SCAN+U (U = 1 eV on V)", "starting_structure": "a calculated one from the Alexandria database"}, "values": {"electron_mass_mₑ": 22, "electron_masses_by_direction_mₑ": {"in the ab plane": 22, "along c": 21}, "electron_density_of_states_mass_mₑ": 11, "effective_density_of_conduction_states_at_300_K_per_cm3": 8.8e+20, "conduction_bottom_at": "zone-boundary point k = (0, 1, 0.5)", "distance_to_the_next_conduction_band_of_its_spin_eV": 0.11, "distance_to_the_conduction_bottom_of_the_other_spin_eV": 1.02, "hole_mass_mₑ": 10, "hole_masses_by_direction_mₑ": {"in the ab plane": 9.7, "along c": 11}, "hole_density_of_states_mass_mₑ": 10, "effective_density_of_valence_states_at_300_K_per_cm3": 8.4e+20, "valence_top_at": "zone-boundary point k = (0.5, 0.5, 0)", "distance_to_the_next_valence_band_of_its_spin_eV": 0.02, "distance_to_the_valence_top_of_the_other_spin_eV": 2.37}, "ground_state": {"method": "r²SCAN+U", "program": "dft", "energy_above_hull_meV_per_atom": 3, "magnetic_order": "ferromagnetic", "kind_of_order_is_decided_in_this_method": false}, "notes_on_the_results": {"notes": ["The gap of these bands, 1.39 eV, is well under HSE06's, 2.93, but HSE06 can overstate the gaps of such compounds, so either may be the nearer.", "The remaining notes are on the crystal's structure and ground state.", "The magnetic order is undecided, since the lowest states are too close to rank with confidence.", "The gap depends on the order: in r²SCAN+U and on the same k-points, another state, with opposed spins and no net moment, has a gap that is 0.17 eV wider."], "on_the_method": {"known_error": "We have no test on magnets or on bands as narrow as its electrons' and holes', whose masses depend strongly on the functional and the U, and whose real carriers often hop as small polarons."}}, "run_times": {"this_property": ["r²SCAN+U single point with band energies, 6 runs (20 atoms, 6×6×6 k-mesh, spin-polarised): from 16 s (bands at 46 k-points) to 93 s (bands at 320 k-points) on 16 vCPUs, summing to 4.8 min.", "BoltzTraP2, band interpolation and Boltzmann transport (20 atoms, 6 bands, 362 irreducible k-points): 7 s on 4 vCPUs (AMD EPYC).", "Together these used 77 vCPU-minutes."]}}